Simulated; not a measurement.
{"formula": "Hf3N4", "space_group": "I-43d", "property": "relaxed structure and ground state", "method": {"name": "AM05", "program": "VASP 6.6.1", "in_general": "The crystal is relaxed with density functional theory in VASP, a plane-wave PAW code, using AM05, a GGA functional, with spin. DFT starts from a learned potential's guess (PET-MAD or PET-OMat) where that lies near the starting structure, and from the starting structure too where the guess goes far. A few collinear magnetic orders are tried wherever a moment survives, and the relaxation keeps the starting symmetry unless such an order lowers it. All this is at 0 K, for perfectly ordered crystals, without zero-point energy, spin–orbit coupling, a Hubbard U or long-range dispersion forces. VASP gives the energies, forces and stresses, and our own optimiser moves the atoms and the cell, with the stress corrected for the finite cutoff.", "caveats": ["H₂ and N₂ may have been run in smaller boxes in this functional, which moves their energies by about 4 and 3 meV per atom."]}, "values": {"volume_Å3_per_atom": 10.47, "density_g_per_cm3": 13.41, "formation_energy_eV_per_atom": -1.62, "band_gap_eV": 1.03, "least_direct_gap_eV": 1.03, "magnetic_order": "none"}, "structure": {"cell": {"a": 6.642}, "sites": [["Hf", "12a", 0.375, 0, 0.25], ["N", "16c", 0.0702, 0.0702, 0.0702]], "relaxed_in": "AM05", "starting_structure": "a measured one from the Crystallography Open Database", "before_relaxation": {"space_group": "I-43d", "cell": {"a": 6.701}, "sites": [["Hf", "12a", 0.375, 0, 0.25], ["N", "16c", 0.063, 0.063, 0.063]]}}, "measured": ["Measured at an unlisted temperature: a = 6.701 Å (Zerr et al., Nature Materials, 2003; COD 1533300). That crystal was made under high pressure. The relaxed volume is 2.6% smaller. In the measured cell, the relaxed fractional coordinates put every atom within 0.09 Å of its measured place."], "notes_on_the_results": {"notes": ["Relaxed Hf₃N₄: space group I-43d, 14 atoms in the primitive cell, 10.47 Å³ per atom, 13.41 g/cm³", "Neighbours: Hf has 8 N (4 at 2.21 and 4 at 2.40 Å) and 12 Hf (8 at 3.11 and 4 at 3.71 Å). N has 6 Hf (3 at 2.21 and 3 at 2.40 Å).", "Formation energy: −1.620 eV per atom, from hcp Hf (space group P6_3/mmc) and N₂ molecules.", "Magnetism: no moments survive from a start with parallel spins.", "Band gap (AM05): 1.03 eV, direct, at Γ."]}, "run_times": {"this_calculation": ["VASP, AM05 single point, 2 runs (14 atoms): 43 s (32 k-points, spin-polarised, light settings) and 43 s (6×6×6 k-mesh) on 16 vCPUs (AMD EPYC).", "The learned potential PET-OMat, finite-difference Hessian to precondition DFT's relaxation (14 atoms): 9 s on 4 vCPUs (AMD EPYC).", "VASP, AM05 relaxation (14 atoms, 4×4×4 k-mesh, 4 steps): 2.7 min on 16 vCPUs (Intel Xeon).", "VASP, AM05 single point with band energies (14 atoms, 4×4×4 k-mesh, bands at 34 k-points): 53 s on 16 vCPUs (AMD EPYC).", "Together these used 81 vCPU-minutes."]}}